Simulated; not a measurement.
{"formula": "Li2S", "space_group": "Fm-3m", "property": "relaxed structure and ground state", "method": {"name": "optB88-vdW", "program": "VASP 6.6.1", "in_general": "The crystal is relaxed with density functional theory in VASP, a plane-wave PAW code, using optB88-vdW, a nonlocal van der Waals functional, with spin. DFT starts from a learned potential's guess (PET-MAD or PET-OMat) where that lies near the starting structure, and from the starting structure too where the guess goes far. A few collinear magnetic orders are tried wherever a moment survives, and the relaxation keeps the starting symmetry unless such an order lowers it. All this is at 0 K, for perfectly ordered crystals, without zero-point energy, spin–orbit coupling or a Hubbard U. VASP gives the energies, forces and stresses, and our own optimiser moves the atoms and the cell, with the stress corrected for the finite cutoff."}, "structure": {"cell": {"a": 5.686}, "sites": [["Li", "8c", 0.25, 0.25, 0.25], ["S", "4a", 0, 0, 0]], "relaxed_in": "optB88-vdW", "starting_structure": "a measured one from the Crystallography Open Database", "before_relaxation": {"space_group": "Fm-3m", "cell": {"a": 5.723}, "sites": [["Li", "8c", 0.25, 0.25, 0.25], ["S", "4a", 0, 0, 0]]}}, "values": {"volume_Å3_per_atom": 15.32, "density_g_per_cm3": 1.66, "formation_energy_eV_per_atom": -1.49, "band_gap_eV": 3.47, "least_direct_gap_eV": 4.37, "magnetic_order": "none"}, "measured": ["Measured at an unlisted temperature: a = 5.723 Å (Solid State Ionics, Proc. Symp. A2 Int. Conf. Adv. Mater. 1991, 325, 1992; COD 1539542). The relaxed volume is 1.9% smaller."], "notes_on_the_results": {"notes": ["Relaxed Li₂S: space group Fm-3m, 3 atoms in the primitive cell, 15.32 Å³ per atom, 1.66 g/cm³", "Neighbours: Li has 4 S at 2.46 Å [LiS₄ tetrahedron]. S has 8 Li at 2.46 Å [SLi₈ cube]. The shortest Li–Li distance is 2.84 Å.", "Formation energy: −1.490 eV per atom, from bcc Li (space group Im-3m) and orthorhombic S₈ (space group Fddd).", "Magnetism: no moments survive from a start with parallel spins.", "Band gap (optB88-vdW): 3.47 eV, indirect, from Γ to X. The least direct gap is 4.37 eV, at Γ."]}, "run_times": {"this_calculation": ["VASP, optB88-vdW single point, 2 runs (3 atoms): 8 s (5×5×5 k-mesh, spin-polarised, light settings) and 12 s (432 k-points) on 16 vCPUs.", "The learned potential PET-OMat, finite-difference Hessian to precondition DFT's relaxation (3 atoms): 8 s on 4 vCPUs (Intel Xeon).", "VASP, optB88-vdW relaxation (3 atoms, 5×5×5 k-mesh, 3 steps): 22 s on 16 vCPUs (Intel Xeon).", "VASP, optB88-vdW single point with band energies (3 atoms, 6×6×6 k-mesh, bands at 56 k-points): 13 s on 16 vCPUs (Intel Xeon).", "Together these used 15 vCPU-minutes."]}}